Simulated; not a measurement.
{"formula": "YAlTeO6", "space_group": "P-31c", "property": "point defect", "of": {"defect": "Al vacancy"}, "method": {"name": "r²SCAN supercell at one k-point, searched from several starting structures in PBEsol, corrected for its size, and set against HSE06's band edges", "program": "VASP 6.6.1, with our DFT code for the band edges and the permittivity, and pydefect 0.10.1 for the correction", "known_error": "This sort of defect wasn't checked systematically, but donors' levels deeper than 0.1 eV were 0.4 eV from measured ones on average, and anion vacancies' 0.6 eV, and localised holes were up to 0.8 eV too deep; formation energies were 0.5 eV off for Schottky and Frenkel pairs, nearly all in halides, and a like calculation of neutral oxygen vacancies was 0.8 eV off."}, "notes": ["Charges from +3 to −3 were calculated, in a supercell of 72 atoms whose images lie 9.8 Å apart. There, at one mean-value k-point, away from Γ, VASP relaxed 36 defect structures with PBEsol, and then, with r²SCAN, the best at each charge that the defect held. A relaxation stops, often at its first step in the second functional, once it is predicted to gain under 4 meV more in the first or 8 meV in the second, and that gain is counted. One that runs out of steps may have up to 50 meV left. The size correction (after Kumagai and Oba) uses a static permittivity of 11.0 to 12.0 by axis.", "At a charge of −1 or above, the vacancy's holes can bond the anions around it in many ways. So further starting structures brought those anions together, or moved one towards the empty site. The most promising new structures, if any, were also relaxed in r²SCAN, and count where it finds them clearly lower. A still lower one isn't ruled out.", "The remaining notes are on the crystal's structure and ground state.", "The gap in r²SCAN is typically 20 to 30% too narrow, by our tests."], "caution": "Some of these results are doubtful; see the notes after them.", "values": {"host_band_gap_eV": 5.64, "stable_charges": null, "transition_levels": [{"charges": "0/-1", "above_valence_band_eV": null, "below_conduction_band_eV": null}, {"charges": "-1/-2", "above_valence_band_eV": null, "below_conduction_band_eV": null}, {"charges": "-2/-3", "above_valence_band_eV": 2.6, "below_conduction_band_eV": 3.04, "kind": "hole localised at the defect"}], "formation_energy_with_fermi_level_at_valence_band_top_eV": {"+2": 3.58, "+1": 4.77, "0": null, "-1": 8.14, "-2": 10.07, "-3": 12.67}, "formation_energy_with_fermi_level_in_mid_gap_eV": 4.22, "growth_for_these_energies": {"favours_the_defect": "most", "chemical_potentials_from_elements_at_0_K_eV": {"Al": -6.96}, "in_equilibrium_with": ["O₂ gas at 1000 K and 1 bar", "solid Y₂TeO₆ from the Materials Project", "solid Y₂Te₄O₁₁ from the Materials Project"]}, "opposite_growth": {"chemical_potentials_from_elements_at_0_K_eV": {"Al": -5.9}, "in_equilibrium_with": ["solid Y₂Te₄O₁₁ from the Materials Project", "solid Al₂O₃ from the Materials Project", "solid Y₃Al₅O₁₂ from the Materials Project"], "adds_to_formation_energy_eV": 1.07}, "unpaired_electrons": {"-1": 0, "-2": 1, "-3": 0}, "capture_of_a_carrier": {"charge_before": -2, "captures": "electron", "zero_phonon_line_eV": 3.04, "relaxation_energy_eV": 1.45, "mean_phonon_energy_meV": 56, "huang_rhys_factor": 26.1, "classical_barrier_to_nonradiative_capture_eV": 0.43, "emission_peak_if_radiative_eV": 1.59, "emission_width_at_300_K_eV": 0.75}}, "structure": {"cell": {"a": 5.017, "c": 9.79}, "sites": [["Y", "2b", 0, 0, 0], ["Al", "2c", "1/3", "2/3", 0.25], ["Te", "2d", "2/3", "1/3", 0.25], ["O", "12i", 0.002, 0.3666, 0.1421]], "relaxed_in": "r²SCAN", "starting_structure": "a calculated one from the Alexandria database"}, "ground_state": {"method": "r²SCAN", "program": "our DFT code", "energy_above_hull_meV_per_atom": 0, "magnetic_order": "none"}, "notes_on_the_results": {"notes": ["Aligned by the mean electrostatic potential, HSE06's valence-band top lies 0.85 eV below r²SCAN's, and its conduction-band bottom 0.34 eV above r²SCAN's, whose gap is 4.44 eV with the supercell's settings. These values leave out spin–orbit coupling, which hardly changes the ground state's gap. Unless it is said below, a deep level stays put while those edges move, so its depth changes by that edge's shift.", "The level (0/−1) isn't settled: at a charge of 0, its hole might trap itself in so polar a crystal, and no distortion that would trap it was calculated. Whatever that state's energy, the charges +1 and −1 cross 1.69 eV above the valence-band top and 3.95 eV below the conduction-band bottom, so the acceptor level is at least that deep. The level (−1/−2) isn't settled, since if the localised hole comes out too deep, it comes out too near the valence band. The crossing (−1/−3) doesn't depend on that, and lies 2.26 eV above the valence-band top. At the level (−2/−3) the hole is localised on a single O (one with 1 Te and 1 Y neighbours). Its energy is taken from the orbital that it empties, in the distorted cell with that orbital filled, since r²SCAN would spread it out, and moves with the valence-band top from r²SCAN to HSE06.", "At a charge of −3, its 6 nearest O (at first 1.91 Å away) move about 0.2 Å outwards. At a charge of −1, its 6 nearest O (at first 1.91 Å away) move by up to 0.3 Å outwards and 0.2 Å inwards, and two O have formed a bond of 1.48 Å. At a charge of +1, one O atom nearby moves 1.6 Å, into the empty site, and then has 2 O at 1.43 to 1.53 Å. At a charge of +2, with one unpaired electron and 89% of the atoms' spin on three O, one O atom nearby moves 1.7 Å, and then has 2 O at 1.36 Å. At a charge of −2 the defect has the localised hole. 66% of its orbital is on one O, with 22% on another O nearby. The first O's bond to Te, of 1.85 Å, lengthens by 0.07 Å, and its bond to Y, of 2.12 Å, lengthens by 0.17 Å.", "At a charge of −2 the defect can capture an electron from the conduction-band bottom, which frees 3.04 eV. The atoms then move, by 2.8 amu^½ Å in mass-weighted distance, and give 1.45 eV to phonons, so the emission peaks at 1.59 eV. Of that relaxation, 0.51 eV is the correction for the cell's size, mostly for the ions' polarisation beyond it. The motion and its forces are only those within the cell. By the forces that set off that motion, the phonons' mean energy is 56 meV, and so the Huang–Rhys factor is 26. That makes the band 0.67 eV wide at half its height in the cold, and 0.75 eV at 300 K. The two states' parabolas cross 0.43 eV up, which is the classical barrier to capture without light. Any error in HSE06's gap passes into these energies. Stiff modes rule the phonons' mean energy, so the Huang–Rhys factor is a lower bound. The electron is taken from its band's edge, though by this method it first traps itself in this crystal, by 1.05 eV, which would lower the zero-phonon line by as much. In our tests in GaN, this method's emission peaks were 0.15 to 0.9 eV too low.", "These further numbers aren't settled. A state at a charge of 0 isn't counted, since this method can't put a further, loosely held hole on the same footing as the trapped first one. If it is counted, then by r²SCAN's own states, at +3, +2, +1, 0, −1, −2 and −3, without the trapped one, (+1/0) lies 1.63 eV above the valence-band top, and (0/−1) lies 1.74 eV above the valence-band top.", "With the Fermi level at the valence-band top, Te on Al's site and a distant vacancy of Te together cost 4.1 eV less, so there this vacancy may turn into such a pair. By this method a hole also traps itself in the perfect crystal, by 0.84 eV, so no more than the rest of its depth binds it to the defect. Whether a charge more positive than 0 is stable isn't known, since that turns on an energy that this method can't give.", "These numbers aren't settled, and are only for information. The charges that came out stable are +2, +1, −1, −2 and −3. With the Fermi level at the valence-band top, the formation energy came out at 7.93 eV or less at a charge of 0. A bound isn't a run's energy, but that of the next charge with a weakly bound carrier added. Counted from the valence-band top, the runs put the level (+2/+1) at 1.19 eV, the level (+1/−1) at 1.69 eV and the level (−1/−2) at 1.93 eV.", "O₂ is taken as no richer than at 1000 K and 1 bar, and all else is at 0 K. With the Fermi level less than 1.41 eV below the conduction-band bottom its energy is below zero, so it would form until it had pushed the Fermi level back.", "The size correction reaches 2.2 eV, so the energy at a charge of −3 is less sure. Only the nearest neighbours are listed, so longer bonds may be left out. HSE06 often makes so wide a gap too narrow, by a few tenths of an eV or, in the widest, by over 2 eV, so levels may lie further from one edge or both than is given, and one just inside the true gap may be missed. The edges' error also passes into the formation energies of charged states, and of those with a shallow or localised carrier."]}, "run_times": {"this_property": ["Our DFT code, r²SCAN single point (18 atoms, 48 k-points): 6 s on 4 vCPUs (Intel Xeon 6975P-C).", "Our DFT code, HSE06 single point with band energies (18 atoms, 32 k-points, bands at 1 k-point): 27 s on 16 vCPUs (AMD EPYC).", "Our DFT code, r²SCAN single point with band energies (18 atoms, 108 k-points, bands at 4 k-points): 12 s on 4 vCPUs (Intel Xeon 6975P-C).", "Our DFT code, r²SCAN DFPT Γ-point phonons, permittivity and Born charges with their ground state (18 atoms, 48 k-points, further k-points of its own for the field's response): 51 s on 4 vCPUs (AMD EPYC 9R45).", "pydefect, finite-size charge corrections, 47 runs: 2 to 5 s each on 4 vCPUs, summing to 2.0 min.", "Its runs, timed or not, include those on the perfect crystal, and any on an element, but not those behind its hull of competing phases."]}}